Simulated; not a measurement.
{"formula": "AcZrAsO2", "space_group": "Cmcm", "property": "orbital make-up of the electronic states", "method": {"name": "r²SCAN, with Löwdin's projections of the states", "program": "our DFT code", "known_error": "In our tests on 61 crystals, our DFT code and VASP agreed within 0.05 eV on a centre and 1 point on a share nine times in ten, but another choice of orbitals often changes a share by 10 to 60% of itself, and typically moves a centre by 0.1 eV, or by 0.3 for an early metal's d and 0.7 for a metal's p."}, "notes": ["Our DFT code projects the states on free atoms' orbitals, made orthogonal by Löwdin's method, and our own script averages over energy, so counts and shares are approximate.", "A shell's centre is the mean energy of the middle 80% of its filled states, over all its element's atoms, and its marks are the means around their 10% and 90% points. Its count includes its share of the bonds, so a formally empty shell has one too.", "What a shell has below the lowest energy that is counted, as in the 2s bands of N, O and F, is left out, so its count can be short.", "Energies are from the Fermi level, and states are counted down to −12 eV, or −17 for As 4s. A shell may have gaps between its marks, so its centre is a mean and needn't be a level. Weight in a distant band can pull a mark far out, and the centre too.", "Densities of states are of both spins, and are converged to about 5%, except beside narrow peaks and in dips. Those at the Fermi level are averaged over about 0.1 eV, so beside a steep edge they take in its tail.", "The rest of the states lies in shells that aren't named, such as most elements' outer s, or in no orbital, as between the atoms. Most metals' empty p shells aren't projected on, so their neighbours' counts and shares take in part of that weight.", "The d shell of Ac is wide enough to take in part of the neighbours' states, so its weight in the filled states and at the Fermi level can be too high.", "The f shell of Ac is empty in the free atom, so its count is mixed in from other states, and its weight in the filled states and at the Fermi level depends much on the projection.", "The values leave out spin–orbit coupling.", "The remaining notes are on the crystal's structure and ground state.", "The ground state's two gaps alone don't show whether spin–orbit coupling has inverted the bands."], "caution": "The crystal's structure or ground state is in some doubt; see the notes after the results.", "values": {"filled_shells": {"Ac 6d": {"electrons_per_atom": 1.2, "centre_eV": -3.66, "lower_mark_eV": -6.9, "upper_mark_eV": -1.5}, "Ac 5f": {"electrons_per_atom": 0.4, "centre_eV": -3.12, "lower_mark_eV": -6.6, "upper_mark_eV": -1.2}, "Zr 4d": {"electrons_per_atom": 2.4, "centre_eV": -3.28, "lower_mark_eV": -6.6, "upper_mark_eV": -1.4}, "As 4s": {"electrons_per_atom": 1.5, "centre_eV": -10.39, "lower_mark_eV": -10.9, "upper_mark_eV": -9.3}, "As 4p": {"electrons_per_atom": 3.8, "centre_eV": -2.21, "lower_mark_eV": -4.0, "upper_mark_eV": -0.9}, "O 2p": {"electrons_per_atom": 4.7, "centre_eV": -3.37, "lower_mark_eV": -4.6, "upper_mark_eV": -2.0}}, "states_at_the_fermi_level_per_eV_per_atom": 0.01, "mean_states_per_eV_per_atom_in_ranges_from_the_fermi_level": {"−1.5 to 0 eV": 0.3, "−0.3 to 0 eV": 0.012, "0 to 0.3 eV": 0.031, "0 to 1.5 eV": 0.062}, "shares_at_the_fermi_level_percent": {"As 4p": 67, "Zr 4d": 21, "O 2p": 6, "Ac 5f": 1, "Ac 6d": 1, "the rest": 2}, "states_at_the_fermi_level_per_eV_per_atom_of_its_element": {"Ac 6d": 0.001, "Ac 5f": 0.001, "Zr 4d": 0.01, "As 4s": 0.0, "As 4p": 0.033, "O 2p": 0.001}}, "structure": {"cell": {"a": 3.956, "b": 12.41, "c": 7.466}, "sites": [["Ac", "4c", 0, 0.272, 0.25], ["Zr", "4a", 0, 0, 0], ["As", "4c", 0, 0.5407, 0.25], ["O", "8f", 0, 0.1613, 0.552]], "relaxed_in": "r²SCAN", "starting_structure": "a calculated one from the Alexandria database"}, "ground_state": {"method": "r²SCAN", "program": "our DFT code", "energy_above_hull_meV_per_atom": 28, "magnetic_order": "none"}, "notes_on_the_results": {"notes": ["Within 1.5 eV of the Fermi level the density of states, per eV and atom and averaged over about 0.1 eV, is highest (0.97) at −1.00 eV. It stays above half of that from −1.23 to −0.83 eV. Within 1.5 eV of the Fermi level it is lowest (0.005) at −0.05 eV.", "The remaining notes are on the crystal's structure and ground state.", "The ground state's bands, in r²SCAN, touch or overlap only slightly, and that functional can close a real gap."]}, "run_times": {"this_property": ["Our DFT code, r²SCAN single point with density of states (10 atoms, 256 k-points, 2,601-point k-mesh for the density of states): 53 s on 16 vCPUs (Intel Xeon)."]}}